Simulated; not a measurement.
{"formula": "BaIn2As2", "space_group": "P2/m", "property": "lattice thermal conductivity", "of": {"temperature_K": 600}, "method": {"name": "the phonons' Boltzmann equation with three-phonon, four-phonon and isotope scattering, and wave-like tunnelling between branches, on forces from r²SCAN+rVV10", "program": "The DFT code, phono3py 4.13 and FourPhonon 1.3, with our own scripts for the force constants", "known_error": "In our test of r²SCAN near 300 K on 44 crystals that are bonded in three dimensions, it lay typically 13% above single crystals' measured values and 50% above polycrystals', and one in ten was off by a factor of 2."}, "notes": ["The crystal is taken as perfectly ordered, and any mixing of its elements on one kind of site, as in a solid solution, would usually lower the conductivity, and greatly if their masses differ widely.", "The conductivity is a mean over directions, for the perfect lattice as it is at 0 K, whether or not that survives to this temperature.", "The force constants were fitted to the forces in 70 randomly displaced supercells, with Born charges found by perturbation theory with r²SCAN.", "The strongest bonds set the cubic forces' share, which says little of a loosely held atom.", "The carriers' medians are weighted by the heat that each mode carries, and that of the free path needn't be the product of the other two. These medians follow whichever modes still carry the heat, so more scattering can raise them.", "Branches are counted from the lowest at each wavevector.", "The phonons' mesh has 325 wavevectors, and a listed mode's share of the heat is that of all its equivalent wavevectors together. The modes nearest Γ also stand for the longer waves that the mesh misses, so their shares, and those of the lowest frequencies, depend on the mesh.", "Tunnelling between branches is in the conductivity, and is left out of the shares of the heat and of the medians.", "An element's sites are numbered in the order in which the structure lists them.", "Wavevectors q are in the reciprocal axes of the conventional cell."], "caution": "The crystal's structure or ground state is in some doubt; see the notes after the results.", "structure": {"cell": {"a": 10.304, "b": 4.31, "c": 13.369, "beta": 95.61}, "sites": [["Ba", "1a", 0, 0, 0], ["Ba", "1g", 0.5, 0, 0.5], ["Ba", "2n", 0.1855, 0.5, 0.2859], ["In", "2m", 0.1157, 0, 0.569], ["In", "2m", 0.3936, 0, 0.0582], ["In", "2n", 0.2023, 0.5, 0.833], ["In", "2n", 0.4125, 0.5, 0.7231], ["As", "2m", 0.0558, 0, 0.7639], ["As", "2m", 0.4274, 0, 0.2611], ["As", "2n", 0.2333, 0.5, 0.0347], ["As", "2n", 0.2702, 0.5, 0.5376]], "relaxed_in": "r²SCAN+rVV10", "starting_structure": "a calculated one from the Open Quantum Materials Database"}, "values": {"conductivity_W_per_m_K": 1.4, "conductivity_by_axis_W_per_m_K": {"a": 1.3, "b": 1.8, "c": 1.2}, "principal_conductivities_W_per_m_K": [1.1, 1.4, 1.8], "isotopically_pure_conductivity_W_per_m_K": 1.4, "conductivity_in_100_nm_grains_W_per_m_K": 1.1, "conductivity_by_axis_within_one_100_nm_grain_W_per_m_K": {"a": 0.97, "b": 1.4, "c": 0.89}, "frequency_below_which_heat_is_carried_in_100_nm_grains_cm-1": {"50%": 46, "90%": 93}, "percent_of_heat_by_the_lowest_three_branches_in_100_nm_grains": 46, "lattice_thermal_diffusivity_mm2_per_s": 1.0, "isochoric_heat_capacity_MJ_per_m3_K": 1.39, "heat_carriers": {"median_free_path_nm": 18, "median_speed_km_per_s": 1.8, "median_lifetime_ps": 10, "percent_of_heat_capacity_that_carries_half_the_heat": 1.1}, "frequency_below_which_heat_is_carried_cm-1": {"50%": 34, "90%": 83}, "percent_of_heat_by_frequency_cm-1": {"0 to 20": 20, "20 to 40": 36, "40 to 60": 23, "60 to 80": 11, "80 to 100": 5, "100 to 120": 3, "over 120": 2}, "percent_of_heat_by_branch": {"1": 21, "2": 17, "3": 19, "4": 5, "5": 4, "6": 4, "7 to 60": 29}, "modes_that_carry_the_most_heat": [{"branch": 3, "at": "q = (0, 1/13, 0)", "equivalent_wavevectors": 2, "frequency_cm-1": 24, "speed_km_per_s": 4.0, "lifetime_ps": 33, "percent_of_heat": 3.5}, {"branch": 3, "at": "q = (0, 1/13, 1/5)", "equivalent_wavevectors": 4, "frequency_cm-1": 28, "speed_km_per_s": 3.5, "lifetime_ps": 21, "percent_of_heat": 2.8}, {"branch": 3, "at": "q = (1/5, 0, 0)", "equivalent_wavevectors": 2, "frequency_cm-1": 23, "speed_km_per_s": 3.4, "lifetime_ps": 30, "percent_of_heat": 2.6}, {"branch": 2, "at": "q = (0, 0, 1/5)", "equivalent_wavevectors": 2, "frequency_cm-1": 11, "speed_km_per_s": 2.0, "lifetime_ps": 110, "percent_of_heat": 2.3}, {"branch": 1, "at": "q = (1/5, 0, 0)", "equivalent_wavevectors": 2, "frequency_cm-1": 14, "speed_km_per_s": 2.1, "lifetime_ps": 65, "percent_of_heat": 2.1}, {"branch": 1, "at": "q = (0, 0, 1/5)", "equivalent_wavevectors": 2, "frequency_cm-1": 9, "speed_km_per_s": 1.9, "lifetime_ps": 110, "percent_of_heat": 2.0}, {"branch": 1, "at": "q = (1/5, 1/13, 0)", "equivalent_wavevectors": 4, "frequency_cm-1": 17, "speed_km_per_s": 1.8, "lifetime_ps": 50, "percent_of_heat": 1.9}, {"branch": 1, "at": "q = (0, 1/13, 0)", "equivalent_wavevectors": 2, "frequency_cm-1": 11, "speed_km_per_s": 1.9, "lifetime_ps": 82, "percent_of_heat": 1.9}], "heat_capacity_weighted_anharmonic_linewidth_percent_of_frequency": 2.7, "cubic_forces_at_classical_thermal_displacements_percent_of_harmonic": 28, "four_phonon_percent_of_heat_carrying_phonons_scattering": 11, "tunnelling_percent_of_conductivity": 13}, "ground_state": {"method": "r²SCAN+rVV10", "program": "dft", "energy_above_hull_meV_per_atom": 0, "magnetic_order": "none"}, "notes_on_the_results": {"notes": ["The direction of the lowest principal value lies 35° from c.", "The conductivity would be 12% higher without four-phonon scattering, and unchanged in the relaxation-time approximation.", "Our own correction for the longest sound waves, which phono3py's mesh samples poorly, gives 12% of the conductivity.", "The grains' walls are taken to scatter every phonon. The conductivity in grains includes 0.18 W/(m K) of tunnelling, which was calculated again with the walls' scattering added to the modes' widths. The values by axis within one grain include tunnelling.", "Tunnelling isn't calculated again for the mean values without four-phonon scattering and with one isotope of each element, but is held at 0.18 W/(m K).", "By the fitted force constants, the lowest optical mode at Γ is 35 cm⁻¹, moving the atoms mostly along a, with 46% of its kinetic energy on Ba (46% on Ba3), 32% on In (18% on In3 and 14% on In4) and 22% on As; and the lowest mode of the waves that double the cell, at q = (0, 0, 1/2), is 20 cm⁻¹, moving the atoms mostly along b, with 45% of its kinetic energy on In (20% on In2 and 16% on In3), 28% on As (13% on As3) and 27% on Ba (15% on Ba3 and 12% on Ba1). Under 40 cm⁻¹ the fit can be off by tens of cm⁻¹, and can hide a weak instability. A mode can be low because its atoms are heavy, so these shares needn't show which atom is held most loosely.", "A separate calculation of its harmonic spectrum, by frozen waves, found no imaginary mode at its own wavevectors.", "The remaining notes are on the crystal's structure and ground state.", "In r²SCAN+rVV10, a gap as narrow as this crystal's is often half the real one, or less."]}, "run_times": {"this_property": ["Drawing of randomly displaced supercells: 1 s on 4 vCPUs (AMD EPYC).", "r²SCAN+rVV10 single point, 74 runs: from 9 s (60 atoms, 4 k-points) to 2.1 min (100 atoms, 2×2×2 k-mesh) on 16 vCPUs, summing to 52 min.", "r²SCAN DFPT permittivity and Born charges with their ground state (20 atoms, 72 k-points, 120-point k-mesh for the density and further k-points of its own for the field's response): 9.1 min on 16 vCPUs (Intel Xeon).", "phono3py and FourPhonon, phonon Boltzmann transport with three-phonon scattering and randomly sampled four-phonon processes, after a fit of force constants to given forces (20 atoms, 325 three-phonon q-points): 6.3 min on 16 vCPUs (AMD EPYC).", "Together these used 18 vCPU-hours."]}}